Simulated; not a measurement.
{"step": "Ti(N(CH3)2)Cl2* → Ti(N(CH3)2)Cl* + Cl*", "face": "Al₃Ti(110)", "about": "Part of a network of reactions for the thermal atomic layer deposition of Al3Ti on itself. The slab was cut from the crystal at rev-vdW-DF2's lattice (a = 3.833, c = 8.610 Å), and is 8.1 Å thick, with its lowest 57% of atoms held and Al outermost. In rev-vdW-DF2 it had the lowest surface energy of 23 endings of 9 low-index faces that aren't polar, each in its smallest cell, at chemical potentials midway between those of the film's equilibria with its two neighbouring solids. In rev-vdW-DF2's tests of this slab with Cl, CO and an adatom, a finer k-mesh than the energies' moved an energy of adsorption by up to 0.03 eV (1.9%), a wider cell (where the site was the same) by 0.007 eV (0.5%), and more held layers by 0.07 eV (4.5%), where the percentages are of those energies' mean size.", "method": "Plane-wave PAW DFT in our DFT code. rev-vdW-DF2 made the structures and vibrations, from starts that learned potentials proposed, and r²SCAN+rVV10, optB88-vdW and RPBE are single points on those structures. optB88-vdW is close kin to rev-vdW-DF2, so their agreement shows little, and RPBE has no dispersion, so it binds large fragments too weakly. A star marks what is adsorbed. Each fragment is alone in its cell on a clean face, where a film that grows is crowded and rough. Energies are electronic, with no zero-point energy unless they say so. The slab is Al66Ti18, with its lowest 48 atoms held, in a cell of 1.40 nm² by 25 Å, with a dipole correction. Its k-mesh is 2×2 shifted for structures and 3×3 shifted for energies, which are extrapolated from a Gaussian smearing of 0.2 eV. Each energy had a search for lower electronic states. rev-vdW-DF2's also tested for a magnet, and the other methods have spin only where it found one. Wavenumbers are with the slab held still, so by the reduced mass the stretch of a bond to one of its atoms is too low, by up to about half where that atom is much the lighter. Reactants and products are each at their lowest found, and apart, from runs that aren't among those timed here. Atoms count as bonded within 1.22 times the sum of their covalent radii plus 0.1 Å, and hollows of different stacking aren't told apart.", "search": "The learned potential PET-MAD began 18 scans and 40 guesses with the bonds half made, and refined the lowest, which it also tried at 24 other places. Another learned potential climbed from 32 copies of the lowest tops. DFT tried 2 of the lowest paths, and a lower one may exist. Moves between sites and conformers are taken to be faster than the step. One calculator jumped between all these structures, which is the likely cause of any warning on its trajectory's energy.", "known_errors": ["Against 15 barriers of small molecules on Ru, Rh, Ir and NiAl, derived from measurements (three are those of functionals that match molecular beams, one of them RPBE), the mean absolute error was 0.41 eV (46% of the mean size) in rev-vdW-DF2, 0.50 (55%) in r²SCAN+rVV10, 0.35 (39%) in optB88-vdW and 0.16 (18%) in RPBE. On average rev-vdW-DF2 put the 7 from the gas 0.56 eV (77%) too low, the 5 splittings on the surface 0.29 eV (31%) too low and the 3 recombinations 0.28 eV (22%) too high. In rev-vdW-DF2, 29 differences between them of over 0.2 eV (0.87 on average) were 58% off, and 86% had the right sign. So rev-vdW-DF2 missed our pass mark (0.2 eV and 25%, with differences under 50% off and 85% right in sign). RPBE met it. Trends between faces are barely tested. No measured case had a halogen, a precursor or a large ligand, or was on Mo or a silicide.", "In all 26 whole reactions that were checked against tabulated enthalpies (of metal halides, carbonyls and RuO₄), all four methods put the way from the gaseous precursor to the film too far uphill, by a mean 1.6 to 1.9 eV a molecule (47% to 57% of the mean size). Their spread doesn't show this error, and how it's shared among the steps is unknown.", "A random 162 steps were searched again on PET-MAD alone, about three times as hard and from another seed. In rev-vdW-DF2 its top was over 0.1 eV lower (about 14% of a typical barrier) in 24, and that much higher in 11. Only 10 of the lower ones were converged saddles that lead to the products, and those were at most 0.5 eV lower.", "As a test of the program alone, VASP made r²SCAN+rVV10 single points on the same structures for 1099 steps of smaller fragments without spin. Its barriers differed from our DFT code's by a mean 0.004 eV (0.6% of their mean size), and by at most 0.03."], "outcome": "The top is a saddle that was converged on DFT's forces, with a negative curvature along its mode. DFT relaxations from its two sides gave the structures before and after it. Those could stop at 0.05 eV/Å, so either may be a shelf and no true minimum.", "top_above_the_reactants_eV": {"rev-vdW-DF2": 0.45, "r²SCAN+rVV10": 0.31, "optB88-vdW": 0.47, "RPBE": 0.43, "range": "0.16 eV, 39% of their mean size (0.16 eV without RPBE)"}, "reaction_energy_eV": {"rev-vdW-DF2": 0.38, "r²SCAN+rVV10": 0.26, "optB88-vdW": 0.39, "RPBE": 0.24, "range": "0.15 eV, 47% of their mean size (0.13 eV without RPBE)", "signs": "agree"}, "rates": {"about": "By transition-state theory, at kT/h over the highest in free energy of the top and the two sides, with no tunnelling, diffusion or count of equivalent paths. Where two fragments meet, a constant is per site, and is to be multiplied by both coverages. The adsorbate's atoms vibrate harmonically on a rigid slab, with imaginary modes and those under 50 cm⁻¹ raised to that, which understates the entropy of what is loosely bound.", "°C": [200, 300, 400], "forward": {"rev-vdW-DF2_zero_point_change_to_the_top_eV": -0.04, "rev-vdW-DF2_prefactor_over_the_top_at_300_°C_per_s": "2.3e+12", "log10_rate_constant_per_s": {"rev-vdW-DF2": [7.9, 8.7, 9.3], "r²SCAN+rVV10": [9.4, 9.9, 10.3], "optB88-vdW": [7.7, 8.6, 9.1], "RPBE": [8.1, 8.8, 9.4], "range": [1.7, 1.3, 1.2], "range_without_RPBE": [1.7, 1.3, 1.2]}}, "backward": {"rev-vdW-DF2_zero_point_change_to_the_top_eV": -0.01, "rev-vdW-DF2_prefactor_over_the_top_at_300_°C_per_s": "7.2e+11", "log10_rate_constant_per_s": {"rev-vdW-DF2": [11.2, 11.3, 11.4], "r²SCAN+rVV10": [11.4, 11.5, 11.5], "optB88-vdW": [11.2, 11.3, 11.4], "RPBE": [9.9, 10.2, 10.5], "range": [1.5, 1.3, 1.0], "range_without_RPBE": [0.2, 0.2, 0.1]}}}, "in_rev-vdW-DF2": {"apart": {"Ti(N(CH3)2)Cl2*": "Ti to 4 Al and 1 Ti; N to 1 Al; Cl to 1 Al", "Ti(N(CH3)2)Cl*": "Ti to 4 Al and 1 Ti; N to 1 Al; Cl to 1 Al", "Cl*": "Cl to 2 Al"}, "along_the_path": {"before": {"eV_against_the_top_on_the_structures_mesh": -0.35, "parting_Ti1–Cl12_Å": 2.41, "bonded": "Ti to 4 Al and 1 Ti; N to 1 Al; Cl to 1 Al (×2)"}, "top": {"eV_against_the_top_on_the_structures_mesh": 0.0, "parting_Ti1–Cl12_Å": 3.25, "bonded": "Ti to 4 Al and 1 Ti; N to 1 Al; Cl to 1 Al; Cl to 2 Al"}, "after": {"eV_against_the_top_on_the_structures_mesh": -0.03, "parting_Ti1–Cl12_Å": 3.77, "bonded": "Ti to 4 Al and 1 Ti; N to 1 Al; Cl to 1 Al; Cl to 2 Al"}}, "at_the_top": {"bonds_to_the_slab_Å": {"Ti1–Ti(s)": [2.63], "Ti1–Al(s)": [2.82, 2.87, 2.89, 2.95], "N6–Al(s)": [2.01], "Cl11–Al(s)": [2.47], "Cl12–Al(s)": [2.42, 2.58]}, "own_bonds_Å": {"Ti1–C2": 2.54, "Ti1–N6": 2.06, "C2–N6": 1.46, "N6–C7": 1.47, "Ti1–Cl11": 2.37}, "bader_charge_e": -1.27, "bader_charges_e": {"Ti1": 1.07, "C2": 0.26, "N6": -1.36, "C7": 0.32, "Cl11": -0.76, "Cl12": -0.85}, "work_function_eV": {"clean": 4.3, "with_it": 4.0}, "d_band_centre_of_the_bonded_atoms_when_clean_eV": 1.23, "moment_of_the_cell_μB": 0.8, "largest_move_of_a_slab_atom_Å": 0.15, "wavenumbers_cm-1": "77i 61 71 90 104 119 127 161 165 189 197 211 220 245 288 320 386 480 873 1040 1062 1110 1121 1200 1366 1395 1416 1424 1444 1484 2633 2879 2901 2958 2974 3001", "structure_Å": "Ti1 0.00 0.00 1.34; C2 -2.04 -0.70 2.68; H3 -1.96 0.34 2.24; H4 -1.85 -0.62 3.77; H5 -3.09 -0.98 2.50; N6 -1.09 -1.61 2.04; C7 -0.71 -2.74 2.90; H8 -1.60 -3.35 3.15; H9 0.01 -3.39 2.37; H10 -0.24 -2.39 3.83; Cl11 1.34 1.61 2.45; Cl12 2.58 -1.83 2.08; Ti(s) 0.07 0.03 -1.29; Al(s) -1.37 -2.15 0.13; Al(s) 1.46 2.22 0.06; Al(s) 1.42 -2.11 -0.03; Al(s) -1.31 2.19 0.02; Al(s) 4.13 -2.09 0.04"}}, "doubts": ["Some of these results are doubtful; see the notes after them."], "notes_on_the_results": {"doubts": ["Ti(N(CH3)2)Cl* has a moment in r²SCAN+rVV10 that differs from rev-vdW-DF2's by over 2 μB, so that energy may include the slab's own magnetism.", "Ti(N(CH3)2)Cl* had the program's warning on its electronic state: unconfirmed state.", "The top has a moment in r²SCAN+rVV10 that differs from rev-vdW-DF2's by over 2 μB, so that energy may include the slab's own magnetism."]}, "run_times": ["a search for a fragment's poses with the learned potential PET-MAD (96 atoms): 496 s on 16 vCPUs (AMD EPYC).", "a search for a step's saddles with the learned potential PET-MAD (96 atoms): 833 s on 16 vCPUs (AMD EPYC).", "rev-vdW-DF2 search for a saddle and its ends in our DFT code, with the learned potential PET-MAD choosing the steps (96 atoms): 491 s on 16 vCPUs (AMD EPYC).", "rev-vdW-DF2 relaxation of a slab in our DFT code (84 atoms): 22 s on 16 vCPUs (AMD EPYC).", "rev-vdW-DF2 single point on a slab in our DFT code, with a search for lower electronic states, 3 runs (84 to 96 atoms): 16 to 283 s each on 16 vCPUs (AMD EPYC, Intel Xeon).", "r²SCAN+rVV10 single point on a slab in our DFT code, with a search for lower electronic states, 2 runs (84 to 96 atoms): 87 to 3,325 s each on 16 vCPUs (AMD EPYC, Intel Xeon).", "optB88-vdW single point on a slab in our DFT code, with a search for lower electronic states, 2 runs (84 to 96 atoms): 23 to 180 s each on 16 vCPUs (AMD EPYC).", "RPBE single point on a slab in our DFT code, with a search for lower electronic states, 2 runs (84 to 96 atoms): 21 to 219 s each on 16 vCPUs (AMD EPYC, Intel Xeon).", "searches for saddles and their ends with a learned potential, and not DFT (96 atoms): 9 s on one shared H100.", "rev-vdW-DF2 force constants of an adsorbate by finite differences in our DFT code, 2 runs (96 atoms): 1,156 to 2,184 s each on 16 vCPUs (Intel Xeon)."]}